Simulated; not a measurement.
{"formula": "MgPSeS2", "space_group": "C2/m", "property": "Bader charges", "method": {"name": "r²SCAN+rVV10, with Bader's analysis of the density", "program": "our DFT code", "known_error": "In our tests on over 100 crystals, our DFT code's and VASP's mean charges of an element differed by 0.01 e in the median, and by about 0.3 e at most, in perchlorates, where our DFT code's match a calculation with all the electrons."}, "notes": ["A Bader charge is not an oxidation state: in a salt it's usually smaller, and in an alloy it also counts how the atoms share the space.", "Our own script averages the atoms' charges, and gives any maximum of the density on a bond between two like atoms of a non-metal or metalloid to those atoms.", "The remaining notes are on the crystal's structure and ground state.", "The gap in r²SCAN+rVV10 is typically 20 to 30% too narrow, by our tests."], "values": {"mean_charges_e": {"Mg": 1.69, "P": 0.98, "Se": -0.69, "S": -0.99}, "mean_basin_volumes_Å3": {"Mg": 5.9, "P": 12.0, "Se": 32.4, "S": 30.2}}, "structure": {"cell": {"a": 6.222, "b": 10.607, "c": 6.987, "beta": 106.26}, "sites": [["Mg", "4g", 0, 0.1696, 0], ["P", "4i", 0.4397, 0, 0.836], ["Se", "4i", 0.2545, 0, 0.2606], ["S", "8j", 0.2409, 0.3385, 0.239]], "relaxed_in": "r²SCAN+rVV10", "starting_structure": "a calculated one from the Open Quantum Materials Database"}, "ground_state": {"method": "r²SCAN+rVV10", "program": "our DFT code", "energy_above_hull_meV_per_atom": 5, "magnetic_order": "none"}, "run_times": {"this_property": ["Our DFT code, r²SCAN+rVV10 single point with Bader charges (10 atoms, 180 k-points): 9 s on 16 vCPUs (AMD EPYC)."]}}